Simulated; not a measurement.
{"formula": "Hf0.5Zn0.5Rh", "space_group": "Pm-3m", "property": "random alloy", "of": {"alloy": "Hf1-xZnxRh", "x": 0.5}, "method": {"name": "r²SCAN on a special quasirandom cell of 60 atoms, at 0 K and without the entropy of mixing", "program": "The DFT code, and icet 4.0 for the arrangement", "known_error": "We have no test on such alloys, and in our tests on eight alloys of two metals, the mixing energy missed the measured or fitted one by 17 meV per atom on average, and by 48 in Cu–Au."}, "notes": ["Neither end member was found to have moments, and the cell was calculated without spin.", "The distances are means over each shared site's 8 nearest atoms.", "The formation energy is relative to hcp Hf, hcp Zn and fcc Rh."], "caution": "Some of these results are doubtful; see the notes after them.", "values": {"mixing_energy_meV_per_atom": -167.9, "interaction_parameter_eV_per_shared_site": -1.343, "formation_energy_eV_per_atom": -0.823, "density_g_per_cm3": 12.28, "volume_Å3_per_atom": 15.2, "volume_above_vegards_law_percent": 0.2, "mean_nearest_neighbour_distances_Å": {"Hf–Rh": 2.72, "Zn–Rh": 2.69}}, "structure": {"cell": {"a": 3.122}, "sites": [[{"Hf": 0.5, "Zn": 0.5}, "1a", 0, 0, 0], ["Rh", "1b", 0.5, 0.5, 0.5]], "relaxed_in": "r²SCAN", "starting_structure": "one between the relaxed HfRh and RhZn, both begun in the structure of HfRh, which is a measured one from the Crystallography Open Database"}, "ground_state": {"method": "r²SCAN", "program": "dft", "energy_above_hull_meV_per_atom": 77}, "notes_on_the_results": {"notes": ["By a learned potential, HfRh would distort in this structure and gain 6 meV per atom. Its energy and volume leave that out, while the alloy's cell was free to distort, so the mixing energy may be too low, and the departure from Vegard's law may be the distortion's.", "Among measured and predicted phases the hull is of HfRh2Zn (Fm-3m), and lies 245 meV per atom below the end members in this structure, from which the mixing energy is taken.", "The mixing energy takes the end members on the cell's own k-points, and would be −168.1 meV per atom with them on their usual meshes. In our tests on small cells of metals, the k-points left errors of up to 4 meV per atom in the mixing energy.", "The structure is the supercell's average, in HfRh's symmetry, and the atoms lie up to 0.22 Å from its sites. A learned potential took the relaxation's first steps, and DFT finished it.", "The crystal lies 77 meV per atom above another structure of this formula, one from the Materials Project in space group Fm-3m. That structure has a formation energy of −0.900 eV per atom and 15.1 Å³ per atom, and is listed with 4 atoms in its primitive cell. On its own mesh of k-points, that structure's gap is zero in r²SCAN."]}, "run_times": {"this_property": ["r²SCAN single point, 9 runs: from 3 s (2 atoms, 1,458 k-points, light settings) to 20 s (4 atoms, 1,024 k-points, spin-polarised, light settings) on 4 vCPUs, summing to 70 s.", "r²SCAN relaxation, 2 runs (2 atoms): 6 s (2,916 k-points, 5 steps) and 16 s (6,912 k-points, 4 steps) on 4 vCPUs.", "r²SCAN single point with band energies (2 atoms, 1,372 k-points, bands at 204 k-points): 4 s on 4 vCPUs (Intel Xeon 6975P-C).", "r²SCAN single point with density of states (2 atoms, 4,000 k-points): 7 s on 4 vCPUs (Intel Xeon Platinum 8259CL).", "r²SCAN+SOC single point with density of states (2 atoms, 4,000 k-points): 14 s on 4 vCPUs (Intel Xeon 6975P-C).", "The learned potential PET-MAD, first guess at the structure, which DFT may not use (2 atoms): 10 s on 4 vCPUs (AMD EPYC).", "r²SCAN single point, 7 runs (2 atoms): from 3 s (2,048 k-points, light settings) to 34 s (3,600 k-points) on 4 vCPUs (AMD EPYC), summing to 77 s.", "r²SCAN single point (60 atoms, 120 k-points): 4.5 min on 16 vCPUs (AMD EPYC).", "r²SCAN relaxation, 4 runs (2 atoms): from 5 s (13×13×13 k-mesh, 6 steps) to 10 s (8,788 k-points, 4 steps) on 4 vCPUs (AMD EPYC), summing to 26 s.", "r²SCAN relaxation (60 atoms, 48 k-points, 5 steps): 4.5 min on 16 vCPUs (AMD EPYC).", "r²SCAN single point with band energies (2 atoms, 13×13×13 k-mesh, bands at 288 k-points): 5 s on 4 vCPUs (AMD EPYC).", "The learned potential PET-MAD, relaxations of the shaken end members, with the choice of their supercell (60 atoms): 1.9 min on 4 vCPUs (AMD EPYC).", "icet and the learned potential PET-MAD, search for a special quasirandom structure, and its relaxation to start DFT from (60 atoms): 62 s on 4 vCPUs (AMD EPYC).", "Together these used 2.9 vCPU-hours.", "Of these, the runs added for a random alloy's supercell (methods run: r²SCAN, a learned potential) used 2.8 vCPU-hours.", "A calculation may also rest on runs that weren't added for it.", "Its runs, timed or not, include those on its pure end members."]}}